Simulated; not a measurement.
{"formula": "Ba2Co2P2N", "space_group": "C2/m", "property": "orbital make-up of the electronic states", "method": {"name": "r²SCAN, with Löwdin's projections of the states", "program": "our DFT code", "known_error": "In our tests on 61 crystals, our DFT code and VASP agreed within 0.05 eV on a centre and 1 point on a share nine times in ten, but another choice of orbitals often changes a share by 10 to 60% of itself, and typically moves a centre by 0.1 eV, or by 0.3 for an early metal's d and 0.7 for a metal's p."}, "notes": ["Our DFT code projects the states on free atoms' orbitals, made orthogonal by Löwdin's method, and our own script averages over energy, so counts and shares are approximate.", "A shell's centre is the mean energy of the middle 80% of its filled states, over all its element's atoms, and its marks are the means around their 10% and 90% points. Its count includes its share of the bonds, so a formally empty shell has one too.", "What a shell has below the lowest energy that is counted, as in the 2s bands of N, O and F, is left out, so its count can be short.", "Energies are from the Fermi level, and states are counted down to −12 eV, or −17 for Ba 5p. A shell may have gaps between its marks, so its centre is a mean and needn't be a level. Weight in a distant band can pull a mark far out, and the centre too.", "Densities of states are of both spins, and are converged to about 5%, except beside narrow peaks and in dips. Those at the Fermi level are averaged over about 0.1 eV, so beside a steep edge they take in its tail.", "The rest of the states lies in shells that aren't named, such as most elements' outer s, or in no orbital, as between the atoms. Most metals' empty p shells aren't projected on, so their neighbours' counts and shares take in part of that weight.", "The empty d shell of Ba is projected on for the shares, and not for the counts.", "The d shell of Ba is wide enough to take in part of the neighbours' states, so its weight at the Fermi level can be too high.", "These states are calculated without spin–orbit coupling, which would split Ba 5p.", "The remaining notes are on the crystal's structure and ground state.", "r²SCAN can give a metal moments that are too large, or that the real one lacks, and can choose the wrong order.", "r²SCAN puts the magnetic metals Cr, Fe and Co too low in energy beside many of their compounds, so this crystal's energy above the hull may be too high."], "structure": {"cell": {"a": 11.171, "b": 3.903, "c": 7.383, "beta": 122.45}, "sites": [["Ba", "4i", 0.4429, 0, 0.6838], ["Co", "4i", 0.1769, 0, 0.055], ["P", "4i", 0.2048, 0, 0.7778], ["N", "2a", 0, 0, 0]], "relaxed_in": "r²SCAN", "starting_structure": "a calculated one from the Alexandria database"}, "values": {"filled_shells": {"Ba 5p": {"electrons_per_atom": 6.0, "centre_eV": -13.51, "lower_mark_eV": -14.3, "upper_mark_eV": -12.1}, "Co 3d": {"electrons_per_atom": 7.7, "centre_eV": -2.62, "lower_mark_eV": -4.9, "upper_mark_eV": -0.7}, "P 3p": {"electrons_per_atom": 4.2, "centre_eV": -3.35, "lower_mark_eV": -4.9, "upper_mark_eV": -0.8}, "N 2p": {"electrons_per_atom": 4.3, "centre_eV": -4.21, "lower_mark_eV": -6.0, "upper_mark_eV": -1.6}}, "states_at_the_fermi_level_per_eV_per_atom": 0.2, "mean_states_per_eV_per_atom_in_ranges_from_the_fermi_level": {"−1.5 to 0 eV": 0.65, "−0.3 to 0 eV": 0.36, "0 to 0.3 eV": 0.4, "0 to 1.5 eV": 0.61}, "shares_at_the_fermi_level_percent": {"Co 3d": 46, "P 3p": 25, "Ba 5d": 13, "N 2p": 7, "the rest": 8}, "states_at_the_fermi_level_per_eV_per_atom_of_its_element": {"Ba 5d": 0.091, "Co 3d": 0.32, "P 3p": 0.17, "N 2p": 0.1}}, "ground_state": {"method": "r²SCAN", "program": "our DFT code", "energy_above_hull_meV_per_atom": 109, "magnetic_order": "antiferromagnetic"}, "notes_on_the_results": {"notes": ["Within 1.5 eV of the Fermi level the density of states, per eV and atom and averaged over about 0.1 eV, is highest (0.88) at +0.80 eV. It stays above half of that from +0.18 to +1.48 eV. Within 1.5 eV of the Fermi level it is lowest (0.20) at +0.05 eV."]}, "run_times": {"this_property": ["Our DFT code, r²SCAN single point with density of states, 2 runs (14 atoms, 400 k-points, 1,944-point k-mesh for the density of states, spin-polarised): 1.7 to 1.8 min each on 16 vCPUs (AMD EPYC).", "Of these, the runs added for the analysis of the shells (methods run: r²SCAN) used 29 vCPU-minutes.", "Of these, the runs added for the analysis of the Fermi level (methods run: r²SCAN) used 28 vCPU-minutes.", "A calculation may also rest on runs that weren't added for it."]}}